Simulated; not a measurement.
{"title": "Hydrogen abstraction by a radical, on α-cristobalite SiO₂(101) with 4.9 single silanols per nm²: first AlMe₂(OiPr) monomer binds at O–H and loses Me as CH₄; and in this step the radical OH takes a hydrogen from the grafted group's Me", "sort": "hydrogen abstraction by a radical", "process": "Steps of this sort occur in a plasma's half-cycle of atomic layer deposition. These molecules and this surface are one of many combinations that were calculated for comparison, and need not be a working process.", "equation": "O–AlMe(OiPr)* + OH → O–Al(OiPr)(CH₂)* + H₂O", "notation": "A star marks what is bound to the surface. The atoms before a grafted atom count the surface's hydrogens that its ligands have taken, and it may be bonded to more. Me is methyl and OiPr is isopropoxo.", "surface": "α-cristobalite SiO₂(101) with 4.9 single silanols per nm², carrying the product of O–H* + AlMe₂(OiPr) → O–AlMe(OiPr)* + CH₄. Its Al atom is bonded to one O and one OH of the face's own", "molecules": ["AlMe₂(OiPr), isopropoxodimethylaluminium (DMAI)", "OH, hydroxyl radical"], "series": [{"series": "on α-cristobalite SiO₂(101) with 4.9 single silanols per nm²: first a precursor of Al binds at O–H and loses Me as CH₄; and in this step the radical OH takes a hydrogen from the grafted group's Me", "what_changes": "the rest of the precursor", "here": "AlMe₂(OiPr) monomer"}, {"series": "on α-cristobalite SiO₂(101) with 4.9 single silanols per nm²: first AlMe₂(OiPr) monomer binds at O–H and loses Me as CH₄; and in this step the radical OH takes a hydrogen from the grafted group's L", "what_changes": "which ligand L reacts", "here": "Me"}, {"series": "on α-cristobalite SiO₂(101) with 4.9 single silanols per nm²: first AlMe₂(OiPr) monomer binds at O–H and loses Me as CH₄; and in this step the radical R takes a hydrogen from the grafted group's Me", "what_changes": "the radical R", "here": "OH"}], "method": {"slab": "The slab was cut from the bulk crystal, with two sheets of tetrahedra. Its lowest layers are held at the bulk's places, and their cut bonds are capped with H. Its top was annealed with the learned potential PET-MAD-S 1.6, and r²SCAN+rVV10 then chose among several forms. The cell has r²SCAN+rVV10's own lattice constants. For this record DFT relaxed all but the 40 held atoms of the slab's 127 (AlSi₃₂C₄H₂₅O₆₅), in a periodic cell of 12.86 by 12.86 Å at 99° (1.63 nm²) that is 27.5 Å high. Any DFT that went into making the slab beforehand, as for its lattice constants, was done in our DFT code, another plane-wave PAW code.", "dft": "Plane-wave PAW DFT in VASP 6.6.1, with a cutoff of 500 eV, the Γ point alone, Gaussian smearing of 0.01 eV and a dipole correction. Each gas is one molecule in a box, at the same cutoff. The PAW datasets are VASP's Al, C_GW_new, H_GW, O_GW_new and Si, whose projectors are applied in real space on slabs. Structures were converged on r²SCAN+rVV10's own forces, to 0.03 eV/Å unless a doubt says otherwise, by our optimiser, in which a learned potential only chooses the next point. Each energy is then a single point from a fresh start, with its total moment held at a whole number. Where a closed shell on a slab had orbitals that polarise easily, or a narrow gap, a start with opposed moments was tried too, and a triplet if that won, if the gap was narrow or, in r²SCAN+rVV10, if one atom had filled and empty levels close together. A molecule with a small gap was tried at other total moments. Other methods began from r²SCAN+rVV10's moments, and on a slab kept an open shell's total. The lowest state is given, and that search can miss a lower one. The values in HSE06-D3(BJ), rev-vdW-DF2 and RPBE are such single points on r²SCAN+rVV10's structures, and not those methods' own minima or saddles. RPBE has no dispersion term, so can put a state that dispersion binds, as it does a large adsorbed molecule, far too high. The values on a finer k-mesh are single points on the same structures. Short launches in RPBE start each run, seed its spins, and print the charges of r²SCAN+rVV10's orbitals, which they then hold still. Their energies and forces, of which VASP can warn, aren't used.", "search": "The radical was set down by rule at the 2 most open sites, and the path was sought in DFT from there, with no wider search. Another path, or another reaction altogether, may exist.", "zero_point_terms": "They are harmonic, from the vibrations of 7 atoms at and around the reacting bonds, with all the others held. Each is for r²SCAN+rVV10's own states, and needn't suit a method whose value is between others. DFT's are from central differences of 0.03 Å, which soften the turning of an X–H, so that a free H₂'s or HF's reads up to about 200i cm⁻¹. "}, "known_errors": ["This sort of step hasn't been checked against measurements. Where 17 of our saddles' energies from the gas were set against experiments, mostly for small molecules on silicon and metals, r²SCAN+rVV10 was off by 0.38 eV on average (70% of their mean size), and too low in 16. On the same structures the error was 0.30 eV (55%) in rev-vdW-DF2, 0.28 eV (51%) in RPBE. These checks, and any counts of repeated searches, are from calculations in our DFT code, another code. On our DFT code's structures for 81 cases, VASP's barriers and energies differed from that code's by a mean 0.016 eV in r²SCAN+rVV10 (1.4% of their mean size), by 0.009 eV or less in HSE06-D3(BJ) and RPBE (under 1%), and by 0.031 eV in rev-vdW-DF2 (3%). In the 38 quickest of 64 cases that were repeated whole, r²SCAN+rVV10's values differed by a median 0.013 eV (1%). But three of those searches ended with another path or site, and had values up to fourfold, or 1.5 eV, apart.", "In our DFT code, a finer k-mesh moved barriers and reaction energies by under 0.01 eV on average (under 1%), and by 0.17 eV at most.", "Energies are electronic ones, extrapolated to no smearing, with no zero-point, thermal or entropy terms and no spin–orbit coupling. They hold for this slab and coverage, and the slab's size wasn't varied for this case."], "reacting_bonds": {"site_and_mechanism": "from a CH₃ bonded to one Al", "bonds_to_form": ["O128–H115"], "bonds_to_break": ["C113–H115"]}, "outcome": "No barrier was found along this path. DFT followed it downhill to the reacted state. It starts 0.09 eV below the reactants apart, with the gas's nearest atom 2.3 Å from one of the surface's. The path's largest rise is from the path's end to the products apart.", "values": [{"quantity": "barrier from the path's start to its end", "definition": "No saddle was found, in r²SCAN+rVV10. The other methods didn't test that.", "eV": {"r²SCAN+rVV10": 0.0}}, {"quantity": "largest rise", "definition": "Each method's own largest rise from one state to a later one, between the reactants and the products, among the states that it calculated. In r²SCAN+rVV10 it's from the path's end to the products apart.", "eV": {"r²SCAN+rVV10": 0.97, "HSE06-D3(BJ)": 0.92, "rev-vdW-DF2": 0.9, "RPBE": 0.47, "r²SCAN+rVV10 on a finer k-mesh": 0.97}, "agreement": "The slab's 3 methods with dispersion span 0.07 eV, or 7% of r²SCAN+rVV10's value.", "zero_point_term_to_add_eV": {"r²SCAN+rVV10": -0.14}}, {"quantity": "reaction energy", "definition": "The energy of the products apart less that of the reactants apart. It's negative where the step releases energy. The surface after was relaxed from this path's end, and may not be in its lowest form.", "eV": {"r²SCAN+rVV10": -0.8, "HSE06-D3(BJ)": -0.76, "rev-vdW-DF2": -0.84, "RPBE": -0.82, "r²SCAN+rVV10 on a finer k-mesh": -0.8}, "agreement": "The slab's 3 methods with dispersion agree on the sign, and span 0.08 eV, or 10% of r²SCAN+rVV10's value. RPBE, without dispersion, has the same sign as r²SCAN+rVV10.", "zero_point_term_to_add_eV": {"r²SCAN+rVV10": -0.01}}, {"quantity": "reaction energy before anything leaves", "definition": "The energy of the path's end less that of the reactants apart.", "eV": {"r²SCAN+rVV10": -1.77, "HSE06-D3(BJ)": -1.67, "rev-vdW-DF2": -1.74, "RPBE": -1.3, "r²SCAN+rVV10 on a finer k-mesh": -1.77}, "agreement": "The slab's 3 methods with dispersion agree on the sign, and span 0.10 eV, or 6% of r²SCAN+rVV10's value. RPBE, without dispersion, has the same sign as r²SCAN+rVV10.", "zero_point_term_to_add_eV": {"r²SCAN+rVV10": 0.14}}, {"quantity": "desorption energy of what leaves", "definition": "The energy of the products apart less that of the path's end. It includes the surface's relaxation afterwards, and no barrier to it was searched for.", "eV": {"r²SCAN+rVV10": 0.97, "HSE06-D3(BJ)": 0.92, "rev-vdW-DF2": 0.9, "RPBE": 0.47, "r²SCAN+rVV10 on a finer k-mesh": 0.97}, "agreement": "The slab's 3 methods with dispersion agree on the sign, and span 0.07 eV, or 7% of r²SCAN+rVV10's value. RPBE, without dispersion, has the same sign as r²SCAN+rVV10.", "zero_point_term_to_add_eV": {"r²SCAN+rVV10": -0.14}}], "notes": ["A separate search over sites and conformers found no product of this equation alone that lies more than 0.05 eV below this path's.", "HSE06-D3(BJ)'s exact exchange is on VASP's coarser grid (PRECFOCK = Fast). "], "states": {"about": "All of these are r²SCAN+rVV10's, unless a key names another method. An atom's number is its place in the cell, and a bonded neighbour is any atom within about 1.3 times the sum of the covalent radii, which at a saddle can be a mere contact. Energies count from the surface before the step, with any arriving gas far away. Stiff vibrations are the harmonic ones above 1300 cm⁻¹, of the atoms around the reacting bonds alone. An atom's moment is that within its Voronoi cell. A slab's gap and edges are those of the whole thin slab at its k-points, surface states and underside included, so they aren't the material's own. Where a molecule has no bound empty level, its LUMO is a state of its box. The dipole is the whole cell's, and is positive where its positive end is on top. Bader's charges are from VASP's smooth valence density, in basins that critic2 found, and in tests lay up to 0.23 e from those of our DFT code (about 6% of Si's, and 10% of H's). ", "in_order": [{"state": "the surface before the step", "is": "a minimum", "lengths_Å": {"C113–H115": 1.1}, "stiff_vibrations_per_cm": [1440, 1446, 3003, 3076, 3083], "bonded_neighbours_Å": {"C113": "H114 1.10, H115 1.10, H116 1.10, Al112 1.94", "H115": "C113 1.10"}, "bader_charges_e": {"C113": -0.6, "H115": -0.07}, "gap_eV": {"r²SCAN+rVV10": 5.27, "HSE06-D3(BJ)": 6.21}, "band_edges_from_the_vacuum_eV": {"r²SCAN+rVV10": {"highest_filled": -6.75, "lowest_empty": -1.47}, "HSE06-D3(BJ)": {"highest_filled": -7.51, "lowest_empty": -1.3}}, "dipole_e_Å": 0.03}, {"state": "the arriving gas", "is": "a molecule of HO", "stiff_vibrations_per_cm": [3693], "bonded_neighbours_Å": {"O128": "H129 0.97"}, "bader_charges_e": {"O128": -0.61}, "moments_muB": {"molecule": 1.0, "O128": 0.95}, "homo_lumo_gap_eV": {"r²SCAN+rVV10": 2.33, "HSE06-D3(BJ)": 4.09}}, {"state": "the path's start", "is": "no minimum, but the point from which DFT's free relaxation began, as a rule placed it", "energy_eV": -0.09, "lengths_Å": {"O128–H115": 2.31, "C113–H115": 1.1}}, {"state": "the path's end", "is": "a minimum", "energy_eV": -1.77, "lengths_Å": {"O128–H115": 0.98, "C113–H115": 3.26}, "stiff_vibrations_per_cm": [1378, 1659, 3077, 3155, 3425, 3714], "bonded_neighbours_Å": {"C113": "H114 1.09, H116 1.09, Al112 1.93", "H115": "O128 0.98", "O128": "H129 0.97, H115 0.98"}, "bader_charges_e": {"C113": -0.74, "H115": 0.69, "O128": -1.32}, "moments_muB": {"cell": 1.0, "C113": 0.75}, "gap_eV": {"r²SCAN+rVV10": 3.11, "HSE06-D3(BJ)": 3.84}, "dipole_e_Å": 0.02}, {"state": "the surface after the step", "is": "a minimum", "stiff_vibrations_per_cm": [1377, 3075, 3151], "bonded_neighbours_Å": {"C113": "H116 1.09, H114 1.09, Al112 1.93"}, "bader_charges_e": {"C113": -0.71}, "moments_muB": {"cell": 1.0, "C113": 0.75}, "gap_eV": {"r²SCAN+rVV10": 3.11, "HSE06-D3(BJ)": 3.83}, "band_edges_from_the_vacuum_eV": {"r²SCAN+rVV10": {"highest_filled": -5.99, "lowest_empty": -2.88}, "HSE06-D3(BJ)": {"highest_filled": -6.5, "lowest_empty": -2.67}}, "dipole_e_Å": 0.11}, {"state": "the leaving gas", "is": "a molecule of H₂O", "lengths_Å": {"O128–H115": 0.96}, "stiff_vibrations_per_cm": [1634, 3781, 3885], "bonded_neighbours_Å": {"H115": "O128 0.96", "O128": "H129 0.96, H115 0.96"}, "bader_charges_e": {"H115": 0.62, "O128": -1.23}, "homo_lumo_gap_eV": {"r²SCAN+rVV10": 7.2, "HSE06-D3(BJ)": 7.95}}]}, "structures": {"about": "Positions in Å of the reacting groups and the atoms that hold them, with the vacuum along +z. The slab is periodic in its plane, so two bonded atoms may be printed a cell apart. The minima and saddles are r²SCAN+rVV10's.", "the path's start": "Al112 2.85 11.65 15.04; C113 3.25 10.47 16.54; H114 2.41 10.37 17.22; H115 4.09 10.90 17.12; H116 3.55 9.46 16.24; O128 5.44 11.61 18.85; H129 5.21 10.86 19.43", "the path's end": "Al112 2.92 11.65 15.00; C113 3.14 10.36 16.42; H114 4.07 10.14 16.94; H115 5.71 9.16 14.82; H116 2.31 9.80 16.84; O128 6.13 9.96 15.20; H129 7.07 9.84 15.01"}, "run_times": ["search for the lowest product with the learned potential PET-MAD and D3(BJ), 2 runs (129 to 132 atoms): 504 to 1,055 s each on 16 vCPUs (AMD EPYC).", "first guesses at the step's saddles with the learned potential PET-MAD and D3(BJ) (132 atoms): 555 s on 16 vCPUs (AMD EPYC).", "relaxations with a learned potential, and not DFT (127 atoms): 62 s on one shared H100.", "checks of the proposed structures with the learned potential PET-MAD and D3(BJ) (132 atoms): 58 s on 8 vCPUs (AMD EPYC).", "r²SCAN+rVV10 relaxation in VASP, with the learned potential PET-MAD choosing the steps (112 atoms): 765 s on 16 vCPUs (AMD EPYC).", "r²SCAN+rVV10 single point in VASP, after a rough start in RPBE, 16 runs (112 to 129 atoms): 283 to 2,257 s each on 32 vCPUs (AMD EPYC, Intel Xeon).", "r²SCAN+rVV10 relaxation of a molecule in VASP, with the learned potential PET-MAD choosing the steps, 3 runs (2 to 20 atoms): 452 to 2,907 s each on 8 vCPUs (AMD EPYC, Intel Xeon).", "r²SCAN+rVV10 single point of a molecule in VASP, after a rough start in RPBE, 5 runs (2 to 20 atoms): 36 to 265 s each on 8 vCPUs (AMD EPYC, Intel Xeon).", "r²SCAN+rVV10 relaxation in VASP, with the learned potential PET-MAD choosing the steps, 10 runs (126 to 127 atoms): 400 to 1,938 s each on 32 vCPUs (AMD EPYC, Intel Xeon).", "r²SCAN+rVV10 search for saddles and their ends in VASP, with the learned potential PET-MAD choosing the steps (129 atoms): 27,476 s on 32 vCPUs (AMD EPYC).", "rev-vdW-DF2 single point of a molecule in VASP, after a rough start in RPBE, 2 runs (2 to 3 atoms): 31 to 171 s each on 8 vCPUs (AMD EPYC).", "RPBE single point of a molecule in VASP, after a rough start in RPBE, 2 runs (2 to 3 atoms): 18 to 95 s each on 8 vCPUs (AMD EPYC).", "HSE06-D3(BJ) single point of a molecule in VASP, after a rough start in RPBE, 2 runs (2 to 3 atoms): 21 to 84 s each on 8 vCPUs (AMD EPYC).", "rev-vdW-DF2 single point in VASP, after a rough start in RPBE, 3 runs (126 to 129 atoms): 253 to 522 s each on 16 vCPUs (AMD EPYC, Intel Xeon).", "RPBE single point in VASP, after a rough start in RPBE, 3 runs (126 to 129 atoms): 172 to 395 s each on 16 vCPUs (AMD EPYC, Intel Xeon).", "HSE06-D3(BJ) single point in VASP, after a rough start in RPBE, 3 runs (126 to 129 atoms): 417 to 1,103 s each on 32 vCPUs (AMD EPYC, Intel Xeon).", "r²SCAN+rVV10 force constants by finite differences in VASP, 3 runs (126 to 129 atoms): 2,138 to 5,367 s each on 32 vCPUs (AMD EPYC).", "r²SCAN+rVV10 force constants by finite differences in VASP, 2 runs (2 to 3 atoms): 374 to 963 s each on 8 vCPUs (AMD EPYC, Intel Xeon)."]}